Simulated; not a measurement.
{"formula": "K3Na(SeO4)2", "space_group": "C2/c", "property": "Bader charges", "method": {"name": "r²SCAN, with Bader's analysis of the density", "program": "our DFT code", "known_error": "In our tests on over 100 crystals, our DFT code's and VASP's mean charges of an element differed by 0.01 e in the median, and by about 0.3 e at most, in perchlorates, where our DFT code's match a calculation with all the electrons."}, "notes": ["Sites are numbered by element in the order of the structure's list, and are given only where an element's atoms differ by 0.05 e or more.", "A Bader charge is not an oxidation state: in a salt it's usually smaller, and in an alloy it also counts how the atoms share the space.", "Our own script averages the atoms' charges, and gives any maximum of the density on a bond between two like atoms of a non-metal or metalloid to those atoms.", "The remaining notes are on the crystal's structure and ground state.", "The gap in r²SCAN is typically 20 to 30% too narrow, by our tests."], "values": {"mean_charges_e": {"K": 0.88, "Na": 0.9, "Se": 2.95, "O": -1.18}, "charges_of_unlike_sites_e": {"O1": -1.18, "O2": -1.2, "O3": -1.15, "O4": -1.19}, "mean_basin_volumes_Å3": {"K": 19.2, "Na": 8.2, "Se": 8.2, "O": 17.5}}, "structure": {"cell": {"a": 10.098, "b": 5.859, "c": 15.001, "beta": 89.83}, "sites": [["K", "4e", 0, 0.0499, 0.25], ["K", "8f", 0.1714, 0.4793, 0.587], ["Na", "4a", 0, 0, 0], ["Se", "8f", 0.1633, 0.4853, 0.8636], ["O", "8f", 0.0837, 0.2452, 0.8845], ["O", "8f", 0.0853, 0.3046, 0.4158], ["O", "8f", 0.1708, 0.4567, 0.2574], ["O", "8f", 0.1865, 0.0327, 0.0933]], "relaxed_in": "r²SCAN", "starting_structure": "a measured one from the Crystallography Open Database"}, "ground_state": {"method": "r²SCAN", "program": "our DFT code", "energy_above_hull_meV_per_atom": 0, "magnetic_order": "none"}, "run_times": {"this_property": ["Our DFT code, r²SCAN single point with Bader charges (28 atoms, 98 k-points): 18 s on 16 vCPUs (AMD EPYC)."]}}